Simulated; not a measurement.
{"formula": "YbPdH3", "space_group": "Pm-3m", "property": "shifts of the vibrations at Γ with pressure", "method": {"name": "harmonic modes at Γ, from force constants by perturbation theory in r²SCAN, in cells with 2% less and more volume, with the shape and atoms relaxed", "program": "The DFT code, with our own scripts for the modes and their slopes", "known_error": "In our only test on a metal, Sb, the slope was nearly twice the measured one, while in 14 insulators without moments, half of 62 measured slopes, all under 10 cm⁻¹ per GPa, were met within 0.4."}, "notes": ["A Grüneisen parameter is −d ln ν/d ln V, and a slope is that times the frequency over the bulk modulus, both at zero pressure and 0 K.", "In our tests, two codes' Grüneisen parameters differed by up to 0.15 for lines above 170 cm⁻¹, and mostly by up to 0.4 for those from 90 to 150, and none under 90 was compared. For a line near 90 cm⁻¹ that pressure softens fast, they were −5.9 and −4.4.", "In our tests on 20 non-magnetic metals in r²SCAN, 1.5 times the k-points along each axis changed the highest line's Grüneisen parameter by 3% or less in 18, and by 10 and 14% in the other two.", "The k-points can move a metal's low modes far: in our tests a denser mesh raised one by half in one metal, and made a large imaginary one real in another.", "The values leave out spin–orbit coupling.", "The remaining notes are on the crystal's structure and ground state.", "r²SCAN binds trivalent Yb too weakly, by about 0.6 eV for each Yb atom beyond its usual error, and divalent YbCl₂ by 0.4, in our tests against measurement. It also puts Yb's filled 4f levels too high, which narrows the gap of a compound of divalent Yb or closes it."], "caution": "Some of these results are doubtful; see the notes after them.", "structure": {"cell": {"a": 3.692}, "sites": [["Yb", "1a", 0, 0, 0], ["Pd", "1b", 0.5, 0.5, 0.5], ["H", "3c", 0, 0.5, 0.5]], "relaxed_in": "r²SCAN", "starting_structure": "a calculated one from the Materials Project"}, "values": {"highest_mode_slope_cm-1_per_GPa": 23.9, "highest_mode_gruneisen_parameter": 2.09, "least_gruneisen_parameter_of_modes_from_50_cm-1": 0.35, "modes": [{"frequency_cm-1": 100, "symmetry": "T1u", "allowed_in": "infrared", "gruneisen_parameter": 2.5, "slope_cm-1_per_GPa": 2.4, "kinetic_energy_and_motion": "Pd 61%, Yb 39%"}, {"frequency_cm-1": 668, "symmetry": "T2u", "allowed_in": "neither Raman nor infrared", "gruneisen_parameter": 0.35, "slope_cm-1_per_GPa": 2.2, "kinetic_energy_and_motion": "H 100%"}, {"frequency_cm-1": 678, "symmetry": "T1u", "allowed_in": "infrared", "gruneisen_parameter": 0.73, "slope_cm-1_per_GPa": 4.6, "kinetic_energy_and_motion": "H 99%"}, {"frequency_cm-1": 1216, "symmetry": "T1u", "allowed_in": "infrared", "gruneisen_parameter": 2.09, "slope_cm-1_per_GPa": 23.9, "kinetic_energy_and_motion": "H 100%; stretches Pd–H"}], "bulk_modulus_GPa": 106}, "ground_state": {"method": "r²SCAN", "program": "dft", "energy_above_hull_meV_per_atom": 12, "magnetic_order": "none"}, "notes_on_the_results": {"notes": ["If it's really a metal, free electrons largely hide the infrared lines.", "A separate calculation of its harmonic spectrum, by frozen waves, found no imaginary mode at its own wavevectors.", "The remaining notes are on the crystal's structure and ground state.", "Spin–orbit coupling takes the ground state's density of states at the Fermi level from 0.26 to 1.61 per eV per atom. So large a change may come from a sharp peak, and is then unreliable."]}, "run_times": {"this_property": ["r²SCAN relaxation in a fixed cell, 3 runs (5 atoms, 2,048 k-points, 1 step): 8 to 12 s each on 4 vCPUs (Intel Xeon), summing to 30 s.", "r²SCAN DFPT Γ-point phonons with their ground state, 3 runs (5 atoms, 2,048 k-points): 98 s to 2.2 min each on 16 vCPUs (Intel Xeon), summing to 5.7 min.", "Together these used 93 vCPU-minutes."]}}